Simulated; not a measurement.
{"formula": "SrB4O7", "space_group": "Pmn2_1", "property": "Seebeck coefficient against doping and temperature", "of": {"carriers": "holes"}, "method": {"name": "Boltzmann equation at a constant relaxation time, on r²SCAN's bands with spin–orbit coupling", "program": "The DFT code and BoltzTraP2 26.3.1", "known_error": "In our only tests with gaps over 1 eV in r²SCAN, on three oxides and TiCoSb, whose gaps reach 2.2 eV, it fell short of all 14 measured coefficients, typically by a third. Our checks add no k-points between the lines that a note describes, so a value can occasionally be off by several times what they show, above all where many bands cross near an edge, as in a supercell."}, "notes": ["Each mass is that of one parabolic band with as many holes and the same conductivity or Seebeck coefficient.", "The values without an axis are for grains of all orientations side by side.", "While one sign of carrier conducts, the coefficient depends on how the relaxation time changes with energy, and not on its length. The second set of values has scattering in proportion to the density of states, which in doped crystals missed measurements by more, nearly always falling short, and sometimes had the wrong sign.", "Doping only moves the Fermi level in the static crystal's bands, which is crude at 10²¹ per cm³. Phonon drag and polarons are left out, and whether the crystal can be so doped or so heated isn't calculated.", "The remaining notes are on the crystal's structure and ground state.", "The gap in r²SCAN is typically 20 to 30% too narrow, by our tests."], "caution": "Some of these results are doubtful; see the notes after them.", "structure": {"cell": {"a": 10.719, "b": 4.429, "c": 4.238}, "sites": [["Sr", "2a", 0, 0.2117, 0], ["B", "4b", 0.1217, 0.674, 0.4707], ["B", "4b", 0.249, 0.8218, 0.9954], ["O", "2a", 0, 0.7722, 0.5766], ["O", "4b", 0.1355, 0.7266, 0.1346], ["O", "4b", 0.1414, 0.357, 0.5421], ["O", "4b", 0.2223, 0.868, 0.6383]], "relaxed_in": "r²SCAN", "starting_structure": "a measured one from the Crystallography Open Database"}, "values": {"net_doping_per_cm3": [1e+18, 1e+19, 1e+20, 1e+21], "seebeck_coefficient_microvolt_per_K": {"300 K": [766, 568, 370, 175], "600 K": [821, 623, 424, 226], "900 K": [851, 652, 454, 255]}, "seebeck_coefficient_with_scattering_by_density_of_states_microvolt_per_K": {"300 K": [744, 545, 348, 156], "600 K": [810, 611, 413, 216], "900 K": [841, 643, 444, 246]}, "seebeck_coefficient_by_axis_microvolt_per_K": {"a": {"300 K": [null, null, null, 185], "600 K": [832, 633, 435, 236], "900 K": [866, 668, 469, 271]}, "b": {"300 K": [726, 528, 329, 129], "600 K": [792, 594, 396, 201], "900 K": [850, 652, 454, 260]}, "c": {"300 K": [772, 574, 376, 181], "600 K": [823, 625, 426, 227], "900 K": [847, 649, 450, 250]}}, "conductivity_over_relaxation_time_1e18_per_ohm_m_s": {"300 K": [0.0053, 0.052, 0.52, 5.0], "600 K": [0.0044, 0.044, 0.44, 4.2], "900 K": [0.0037, 0.037, 0.37, 3.6]}, "conductivity_over_relaxation_time_by_axis_1e18_per_ohm_m_s": {"a": {"300 K": [null, null, null, 2.5], "600 K": [0.0022, 0.022, 0.22, 2.2], "900 K": [0.002, 0.02, 0.2, 1.9]}, "b": {"300 K": [0.0024, 0.024, 0.24, 2.0], "600 K": [0.0015, 0.015, 0.15, 1.3], "900 K": [0.0012, 0.012, 0.12, 1.1]}, "c": {"300 K": [0.011, 0.11, 1.1, 11], "600 K": [0.0095, 0.095, 0.94, 9.2], "900 K": [0.008, 0.08, 0.79, 7.7]}}, "fermi_level_below_the_valence_band_top_eV": {"300 K": [-0.17, -0.11, -0.05, 0.02], "600 K": [-0.39, -0.27, -0.15, -0.03], "900 K": [-0.63, -0.45, -0.27, -0.08]}, "conductivity_mass_in_electron_masses": {"300 K": [5.4, 5.4, 5.4, 5.6], "600 K": [6.4, 6.4, 6.4, 6.7], "900 K": [7.6, 7.6, 7.6, 7.9]}, "seebeck_mass_in_electron_masses": {"300 K": [8.3, 8.3, 8.2, 7.7], "600 K": [6.3, 6.3, 6.3, 6.0], "900 K": [5.3, 5.3, 5.3, 5.1]}, "highest_power_factor_over_relaxation_time_1e10_W_per_m_K2_s": {"300 K": 15, "600 K": 21, "900 K": 23}, "doping_at_that_power_factor_per_cm3": {"300 K": 1e+21, "600 K": 1e+21, "900 K": 1e+21}, "seebeck_coefficient_at_that_power_factor_microvolt_per_K": {"300 K": 175, "600 K": 226, "900 K": 255}, "gap_of_these_bands_eV": 8.01}, "ground_state": {"method": "r²SCAN", "program": "dft", "energy_above_hull_meV_per_atom": 0, "magnetic_order": "none"}, "notes_on_the_results": {"notes": ["The holes are so heavy that they may hop rather than move in bands, which the calculation assumes.", "The bands have a gap of 8.01 eV, against a gap of 8.01 eV without spin–orbit coupling.", "Within 0.3 eV of their top, the valence bands have maxima at the zone-boundary point k = (0.5, 0.5, 0.5) (one valley, shared by 2 bands), at the zone-boundary point k = (0.5, 0.5, 0) (one valley, 0.18 eV lower), at a point near k = (0, 0.14, 0.43) (one valley, with one spin, 0.26 eV lower) and at the zone-boundary point k = (0, 0, 0.5) (one valley, shared by 3 bands of one spin, 0.26 eV lower). Here k is in the reciprocal axes of the conventional cell. Valleys with a barrier of under 15 meV between them count as one. Where the coupling parts the spins, a valley that is named for a point may lie beside it. Where two bands cross, the interpolation can make the crossing look like a valley.", "The sums count the calculated bands' states within 1.2 eV of the band edges, with BoltzTraP2's limit on the Fermi function's argument (fd._FD_XMAX) set to 60. For the second set, our script finds the mean squared velocity at each energy in bins of 0.005 meV, on up to eight randomly shifted k-meshes.", "BoltzTraP2 interpolated the bands from 693 k-points that symmetry leaves distinct, and misses further points near the edges by about 1 meV. The crystal's lattice planes lie up to 10.7 Å apart, so each k-point near a band edge was put on a line of 16 across the zone, at right angles to those planes. As a check, the sums were repeated with lines of half as many, and with a Fourier series that is smoother from one line to the next, each time with other random shifts. That changes the given tables of Seebeck coefficients and conductivities by 5% or less, with a coefficient's size taken as at least 86 μV/K and at most 500. Any that it changes by over 5%, or doesn't give, is null, as is an axis's coefficient wherever its conductivity is. So is any mass or power factor that rests on one, or itself changes by over 10%, or whose best doping isn't settled.", "The highest power factor is sought among the dopings of 10¹⁷ to 10²¹ per cm³ that give the coefficient the carriers' own sign, and leave the Fermi level within 0.5 eV of the gap. At 300, 600 and 900 K it is still rising at one of those limits."]}, "run_times": {"this_property": ["r²SCAN+SOC single point with band energies, 6 runs (24 atoms, 60 k-points): from 21 s (bands at 11 k-points) to 2.3 min (bands at 181 k-points) on 16 vCPUs, summing to 9.4 min.", "BoltzTraP2, band interpolation and Boltzmann transport, 3 runs (24 atoms, 32 bands): from 84 s (382 irreducible k-points) to 1.8 min (693 irreducible k-points) on 4 vCPUs (AMD EPYC), summing to 4.8 min.", "BoltzTraP2, band interpolation and search for valleys (24 atoms, 32 bands, 157 irreducible k-points): 2 s on 4 vCPUs (Intel Xeon).", "Together these used 2.8 vCPU-hours."]}}